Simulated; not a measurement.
{"formula": "PrAg2Ge2", "space_group": "I4/mmm", "property": "vacancy", "of": {"defect": "Ag vacancy", "charge": 0}, "method": {"name": "r²SCAN supercell, relaxed in a fixed cell", "program": "our DFT code", "known_error": "In 25 pure metals the vacancy's energy was 0.3 eV from the measured one on average and up to 1.1 eV off; no alloy or metallic compound was checked, and of magnetic compounds only two oxides, whose O vacancies were 0.3 and 0.9 eV too high."}, "notes": ["It is in a supercell of 50 atoms that repeats every 9.6 Å.", "The 4f electrons of Pr are held in the core, so their moments are left out, and their number can't change beside a vacancy.", "In the compound the chemical potential of Ag is at most its element's, and wherever it is lower, the vacancy costs less by as much.", "The remaining notes are on the crystal's structure and ground state.", "Pr is calculated as trivalent, with its 4f electrons held in the core, so their moment and levels are left out. Its PAW file is pslibrary's, regenerated with an added f projector that was set by agreement with VASP."], "structure": {"cell": {"a": 4.312, "c": 11.03}, "sites": [["Pr", "2a", 0, 0, 0], ["Ag", "4d", 0, 0.5, 0.25], ["Ge", "4e", 0, 0, 0.3893]], "relaxed_in": "r²SCAN", "starting_structure": "a calculated one from the Materials Project"}, "values": {"formation_energy_with_its_atom_put_in_its_element_eV": 0.56, "the_same_with_no_atom_moved_eV": 0.77, "element_as": "fcc Ag (space group Fm-3m)", "change_of_net_moment_without_4f_moments_muB": 0.0}, "ground_state": {"method": "r²SCAN", "program": "our DFT code", "energy_above_hull_meV_per_atom": 0, "magnetic_order_without_4f_moments": "none"}, "notes_on_the_results": {"notes": ["Relaxing moves the nearest atoms: 4 Ge by 0.16 Å inwards; 4 Ag by 0.02 Å inwards.", "A learned potential (PET-OMat) gave DFT its first guess, and found no other low minimum by pushing the atoms around this vacancy."]}, "run_times": {"this_property": ["The learned potential PET-OMat, relaxations of a supercell with a vacancy (49 atoms, 1 defect position): 36 s on 16 vCPUs (AMD EPYC).", "Our DFT code, r²SCAN relaxation in a fixed cell, 2 runs (18 k-points, 4 steps): 92 s (50 atoms) and 95 s (49 atoms) on 16 vCPUs (Intel Xeon).", "Our DFT code, r²SCAN single point, 5 runs: from 33 s (5 atoms, 1,440 k-points) to 5.5 min (49 atoms, 144 k-points) on 16 vCPUs (Intel Xeon), summing to 10 min.", "Our DFT code, r²SCAN single point (5 atoms, 180 k-points): 14 s on 4 vCPUs (Intel Xeon).", "Together these used 3.8 vCPU-hours.", "Its runs, timed or not, include those on the perfect crystal, but not any shared ones behind its element's energy."]}}